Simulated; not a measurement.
{"formula": "GaSbO4", "space_group": "I4_1md", "property": "effective masses", "method": {"name": "r²SCAN without spin–orbit coupling or phonons, as the bare bands' conductivity masses, averaged over each edge's carriers at 300 K", "program": "The DFT code and BoltzTraP2 26.3.1", "known_error": "In our tests against HSE06 with spin–orbit coupling, r²SCAN's mean masses were 8% off for the electrons of 12 semiconductors and 13% off for the holes of nine, which were mostly too light."}, "notes": ["A carrier's mass is the harmonic mean over directions.", "The distance to the next band is the least at one k-point, among the states within 0.1 eV of the edge.", "The remaining notes are on the crystal's structure and ground state.", "The gap in r²SCAN is typically 20 to 30% too narrow, by our tests."], "structure": {"cell": {"a": 6.509, "c": 6.091}, "sites": [["Ga", "4a", 0, 0, 0], ["Sb", "4a", 0, 0, 0.4858], ["O", "8b", 0, 0.1917, 0.7418], ["O", "8b", 0, 0.1976, 0.2445]], "relaxed_in": "r²SCAN", "starting_structure": "a calculated one from the Open Quantum Materials Database"}, "values": {"electron_mass_mₑ": 0.26, "electron_masses_by_direction_mₑ": {"in the ab plane": 0.28, "along c": 0.23}, "electron_density_of_states_mass_mₑ": 0.26, "effective_density_of_conduction_states_at_300_K_per_cm3": 3.2e+18, "conduction_bottom_at": "Γ", "distance_to_the_next_conduction_band_eV": 3.22, "hole_mass_mₑ": 1.6, "hole_masses_by_direction_mₑ": {"in the ab plane": 1.4, "along c": 2.1}, "hole_density_of_states_mass_mₑ": 1.5, "effective_density_of_valence_states_at_300_K_per_cm3": 4.7e+19, "valence_top_at": "Γ", "distance_to_the_next_valence_band_eV": 0.53}, "ground_state": {"method": "r²SCAN", "program": "dft", "energy_above_hull_meV_per_atom": 0, "magnetic_order": "none"}, "run_times": {"this_property": ["r²SCAN single point with band energies, 4 runs (12 atoms, 4×4×4 k-mesh): from 10 s (bands at 40 k-points) to 14 s (bands at 66 k-points) on 4 vCPUs (AMD EPYC), summing to 48 s.", "r²SCAN single point with band energies, 2 runs (12 atoms, 4×4×4 k-mesh, bands at 320 k-points): 10 to 13 s each on 16 vCPUs (AMD EPYC).", "BoltzTraP2, band interpolation and Boltzmann transport (12 atoms, 2 bands, 185 irreducible k-points): 12 s on 4 vCPUs (AMD EPYC).", "Together these used 10 vCPU-minutes."]}}